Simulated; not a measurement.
{"formula": "Ni2Ge", "space_group": "P6_3/mmc", "property": "Raman spectrum", "method": {"name": "harmonic modes at Γ, from force constants by perturbation theory in r²SCAN", "program": "The DFT code, with our own scripts for the modes and their symmetries", "known_error": "In our tests on 8 metals, half of 23 measured Raman lines were met within 2.1%, but three were 13 to 15% off."}, "notes": ["Only a few kinds of bond are examined in naming a mode's motion, so it may also stretch others.", "The lines' areas aren't calculated.", "The k-points can move a metal's low modes far: in our tests a denser mesh raised one by half in one metal, and made a large imaginary one real in another.", "The remaining notes are on the crystal's structure and ground state.", "A real form can lie above another if it is made at high pressure or temperature. DFT can also misrank two forms, as r²SCAN puts rutile above anatase, and hcp Co above bcc."], "caution": "Some of these results are doubtful; see the notes after them.", "values": {"lines_allowed_by_symmetry": 2, "strongest_line_cm-1": null, "strongest_line_percent_of_area": null, "strongest_line_efficiency_1e-9_per_cm_per_sr": null, "total_efficiency_1e-9_per_cm_per_sr": null, "lines": [{"frequency_cm-1": 98, "symmetry": "E2g", "kinetic_energy_and_motion": "Ge 53%, Ni 47%"}, {"frequency_cm-1": 297, "symmetry": "E2g", "kinetic_energy_and_motion": "Ni 53%, Ge 47%; stretches Ni–Ge"}], "optical_modes_by_where_symmetry_allows_them": {"Raman": "2E2g", "infrared": "2A2u + 2E1u", "neither Raman nor infrared": "2B1g + B2u + E2u"}}, "structure": {"cell": {"a": 3.979, "c": 5.034}, "sites": [["Ni", "2a", 0, 0, 0], ["Ni", "2c", "1/3", "2/3", 0.25], ["Ge", "2d", "1/3", "2/3", 0.75]], "relaxed_in": "r²SCAN", "starting_structure": "a calculated one from the Materials Project"}, "ground_state": {"method": "r²SCAN", "program": "dft", "energy_above_hull_meV_per_atom": 33, "magnetic_order": "none"}, "notes_on_the_results": {"notes": ["In r²SCAN the crystal has no gap, so any laser would be in resonance.", "Its harmonic spectrum, by frozen waves, has a mode of 39i cm⁻¹ at M, so the crystal may distort at 0 K, and all of this is for the undistorted structure.", "The remaining notes are on the crystal's structure and ground state.", "Another structure of this formula, one from the Materials Project in space group Pnma, lies 30 meV per atom below the crystal."]}, "run_times": {"this_property": ["r²SCAN DFPT Γ-point phonons with their ground state (6 atoms, 1,470 k-points): 5.0 min on 16 vCPUs (AMD EPYC)."]}}